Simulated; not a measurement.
{"formula": "Zn3P2", "space_group": "P4_2/nmc", "property": "relaxed structure and ground state", "method": {"name": "PBE", "program": "dft", "in_general": "The crystal is relaxed with density functional theory in a plane-wave PAW code, using PBE, a GGA functional, with spin. DFT starts from a learned potential's guess (PET-MAD or PET-OMat) where that lies near the starting structure, and from the starting structure too where the guess goes far. A few collinear magnetic orders are tried wherever a moment survives, and the relaxation keeps the starting symmetry unless such an order lowers it. All this is at 0 K, for perfectly ordered crystals, without zero-point energy, spin–orbit coupling, a Hubbard U or long-range dispersion forces."}, "structure": {"origin_choice": 2, "cell": {"a": 8.112, "c": 11.45}, "sites": [["Zn", "8g", 0.25, 0.0339, 0.136], ["Zn", "8g", 0.25, 0.5029, 0.3986], ["Zn", "8g", 0.25, 0.534, 0.8563], ["P", "4c", 0.75, 0.25, 0.0035], ["P", "4d", 0.25, 0.25, 0.4962], ["P", "8f", 0.0041, 0.9959, 0.25]], "relaxed_in": "PBE", "starting_structure": "a measured one from the Crystallography Open Database", "before_relaxation": {"space_group": "P4_2/nmc", "origin_choice": 2, "cell": {"a": 8.078, "c": 11.397}, "sites": [["Zn", "8g", 0.25, 0.0325, 0.1334], ["Zn", "8g", 0.25, 0.5033, 0.3962], ["Zn", "8g", 0.25, 0.5324, 0.8568], ["P", "4c", 0.75, 0.25, 0.0029], ["P", "4d", 0.25, 0.25, 0.4943], ["P", "8f", 0.0043, 0.9957, 0.25]]}}, "values": {"volume_Å3_per_atom": 18.84, "density_g_per_cm3": 4.55, "formation_energy_eV_per_atom": -0.208, "band_gap_eV": 0.32, "least_direct_gap_eV": 0.32, "magnetic_order": "none"}, "measured": ["Measured at an unlisted temperature: a = 8.078 Å and c = 11.397 Å (Zhurnal Strukturnoi Khimii 45, 889, 2004; COD 1539991). The relaxed volume is 1.3% larger. In the measured cell, the relaxed fractional coordinates put every atom within 0.04 Å of its measured place."], "notes_on_the_results": {"notes": ["Relaxed Zn₃P₂: space group P4_2/nmc, 40 atoms in the primitive cell, 18.84 Å³ per atom, 4.55 g/cm³", "Neighbours: Zn1 has 4 P (1 at 2.37, 2 at 2.40 and 1 at 2.80 Å) and 3 Zn (1 at 3.02 and 2 at 3.08 Å) [ZnP₄ tetrahedron, uneven bonds, angles 102 to 117°]. Zn2 has 4 P (2 at 2.34 and 2 at 2.62 Å, the nearest two 120° apart) and 5 Zn (1 at 3.02, 2 at 3.08 and 2 at 3.12 Å) [ZnP₄ tetrahedron, uneven bonds, angles 99 to 120°]. Zn3 has 4 P (1 at 2.38, 2 at 2.41 and 1 at 2.81 Å) [ZnP₄ tetrahedron, uneven bonds, angles 101 to 117°]. P1 has 6 Zn (2 at 2.34, 2 at 2.38 and 2 at 2.80 Å). P2 has 6 Zn (2 at 2.34, 2 at 2.37 and 2 at 2.81 Å). P3 has 6 Zn (2 at 2.40, 2 at 2.41 and 2 at 2.62 Å).", "Formation energy: −0.208 eV per atom, from hcp Zn (space group P6_3/mmc) and black P (space group Cmce; measured enthalpies start from red P or else from white P, which lies higher).", "Magnetism: no moments survive from a start with parallel spins.", "Band gap (PBE): 0.32 eV, direct, at Γ."]}, "run_times": {"this_calculation": ["The learned potential PET-MAD, first guess at the structure, which DFT may not use (40 atoms): 10 s on 4 vCPUs (AMD EPYC).", "PBE single point, 4 runs (40 atoms): from 13 s (3×3×3 k-mesh, light settings) to 43 s (18 k-points, spin-polarised) on 4 vCPUs (AMD EPYC), summing to 2.0 min.", "PBE relaxation (40 atoms, 36 k-points, 6 steps): 93 s on 16 vCPUs (Intel Xeon).", "PBE single point with band energies (40 atoms, 36 k-points, bands at 42 k-points): 26 s on 16 vCPUs (AMD EPYC).", "PBE single point with band energies (40 atoms, 36 k-points, bands at 4 k-points): 60 s on 4 vCPUs (Intel Xeon).", "Together these used 45 vCPU-minutes."]}}